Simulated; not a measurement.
{"formula": "Ca2MgAl2Si3O12", "space_group": "P1", "property": "band gap under pressure", "method": {"name": "r²SCAN, from cells of slightly less and more volume with the shape and atoms relaxed, at 0 K", "program": "dft", "known_error": "In our tests of r²SCAN on nine mostly stiff crystals without moments, the gap's dE/d ln V was on average 1.0 eV from the measured one and its dE/dP 7 meV per GPa, though a soft crystal's error per GPa can be many times that."}, "notes": ["The remaining notes are on the crystal's structure and ground state.", "The gap in r²SCAN is typically 20 to 30% too narrow, by our tests."], "values": {"gap_slope_with_pressure_meV_per_GPa": 57.2, "gap_slope_with_log_volume_eV": -7.52, "least_direct_gap_slope_with_log_volume_eV": -7.67, "hydrostatic_bulk_modulus_GPa": 131}, "structure": {"cell": {"a": 5.287, "b": 6.507, "c": 6.523, "alpha": 84.25, "beta": 78.28, "gamma": 77.63}, "sites": [["Ca", "1a", 0, 0, 0], ["Ca", "1a", 0.4962, 0.3882, 0.6091], ["Mg", "1a", 0.9878, 0.6062, 0.4006], ["Al", "1a", 0.4906, 0.7883, 0.2228], ["Al", "1a", 0.5245, 0.8859, 0.6958], ["Si", "1a", 0.0259, 0.0805, 0.5061], ["Si", "1a", 0.4719, 0.3141, 0.1176], ["Si", "1a", 0.966, 0.505, 0.9318], ["O", "1a", 0.0525, 0.5889, 0.6972], ["O", "1a", 0.1278, 0.8957, 0.338], ["O", "1a", 0.2364, 0.3334, 0.98], ["O", "1a", 0.2495, 0.0851, 0.6456], ["O", "1a", 0.3882, 0.4986, 0.2795], ["O", "1a", 0.4202, 0.8016, 0.954], ["O", "1a", 0.5587, 0.0734, 0.1989], ["O", "1a", 0.5956, 0.7224, 0.4879], ["O", "1a", 0.7389, 0.3598, 0.9456], ["O", "1a", 0.7718, 0.0322, 0.6831], ["O", "1a", 0.8635, 0.676, 0.1088], ["O", "1a", 0.9261, 0.3086, 0.4015]], "relaxed_in": "r²SCAN", "starting_structure": "a calculated one from the Alexandria database"}, "ground_state": {"method": "r²SCAN", "program": "dft", "energy_above_hull_meV_per_atom": 15, "band_gap_eV": 5.86, "magnetic_order": "none"}, "notes_on_the_results": {"notes": ["With 2% less and more volume (steps of 0.02 in ln V), and the shape and atoms relaxed, the pressure changes by +2.77 and −2.49 GPa, which is a bulk modulus of 131 GPa. Each 1% of volume changes a by 0.35%, b by 0.39% and c by 0.33%, and the angles too.", "The r²SCAN gap changes by +152 meV when squeezed and by −149 meV when stretched, so dE/d ln V is −7.52 eV and dE/dP is 57.2 meV per GPa.", "The least direct gap changes by +154 meV when squeezed and by −153 meV when stretched, so its dE/d ln V is −7.67 eV and its dE/dP is 58.3 meV per GPa.", "The remaining notes are on the crystal's structure and ground state.", "Another structure of this formula, one from the Materials Project in space group P-1, lies 10 meV per atom below the crystal."]}, "run_times": {"this_property": ["r²SCAN relaxation in a fixed cell, 9 runs (20 atoms, 175 k-points): from 24 s (1 step) to 52 s (5 steps) on 16 vCPUs, summing to 6.0 min.", "r²SCAN single point with band energies, 3 runs (20 atoms, 45 k-points, bands at 78 k-points): 10 to 13 s each on 16 vCPUs (AMD EPYC), summing to 35 s.", "Together these used 1.8 vCPU-hours."]}}